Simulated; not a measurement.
{"formula": "K3V2Br2F5", "space_group": "I4/mmm", "property": "band gap", "method": {"name": "HSE06, without phonons or spin–orbit coupling", "program": "dft", "known_error": "In our tests on 44 magnetic insulators of 3d metals, HSE06 missed the measured gap, mostly an edge of absorption, by 0.7 eV on average, and was usually too wide."}, "notes": ["Whether the gap is direct is judged in the zone of the magnetic cell, which is twice as large as the crystal's primitive cell and folds its bands.", "Excitations within a partly filled d shell can absorb light far below this gap.", "The remaining notes are on the crystal's structure and ground state.", "r²SCAN+U can choose the wrong magnetic order, or give one to a crystal that really has none."], "structure": {"cell": {"a": 4.258, "c": 24.39}, "sites": [["K", "2a", 0, 0, 0], ["K", "4e", 0, 0, 0.1609], ["V", "4e", 0, 0, 0.4159], ["Br", "4e", 0, 0, 0.3071], ["F", "2b", 0, 0, 0.5], ["F", "8g", 0, 0.5, 0.0805]], "relaxed_in": "r²SCAN+U (U = 1 eV on V)", "starting_structure": "a calculated one from the Alexandria database"}, "values": {"band_gap_eV": 4.29, "gap_type": "direct", "least_direct_gap_eV": 4.29, "sizes_of_the_largest_moments_within_atomic_spheres_μB": {"V": 2.24}}, "ground_state": {"method": "r²SCAN+U", "program": "dft", "energy_above_hull_meV_per_atom": 39, "band_gap_eV": 3.48, "magnetic_order": "antiferromagnetic"}, "run_times": {"this_property": ["HSE06 single point with band energies (24 atoms, 15 k-points, bands at 6 k-points, spin-polarised): 27 s on 16 vCPUs (AMD EPYC)."]}}